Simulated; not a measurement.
{"formula": "Tl2ZnI4", "space_group": "P2_1", "property": "Bader charges", "method": {"name": "r²SCAN+rVV10, with Bader's analysis of the density", "program": "our DFT code", "known_error": "In our tests on over 100 crystals, our DFT code's and VASP's mean charges of an element differed by 0.01 e in the median, and by about 0.3 e at most, in perchlorates, where our DFT code's match a calculation with all the electrons."}, "notes": ["A Bader charge is not an oxidation state: in a salt it's usually smaller, and in an alloy it also counts how the atoms share the space.", "Our own script averages the atoms' charges, and gives any maximum of the density on a bond between two like atoms of a non-metal or metalloid to those atoms.", "The values leave out spin–orbit coupling.", "The remaining notes are on the crystal's structure and ground state.", "Without spin–orbit coupling, the gap in r²SCAN+rVV10 of a halide of Tl or Pb is typically about 10% too narrow.", "With spin–orbit coupling a gap in r²SCAN+rVV10 is usually too narrow, so it needn't be nearer the real one than the gap without."], "values": {"mean_charges_e": {"Tl": 0.62, "Zn": 0.8, "I": -0.51}, "mean_basin_volumes_Å3": {"Tl": 32.7, "Zn": 15.0, "I": 47.7}}, "structure": {"cell": {"a": 7.706, "b": 8.009, "c": 9.214, "beta": 107.61}, "sites": [["Tl", "2a", 0.2321, 0, 0.0566], ["Tl", "2a", 0.2506, 0.9899, 0.5647], ["Zn", "2a", 0.2159, 0.5452, 0.8005], ["I", "2a", 0.0243, 0.2712, 0.7487], ["I", "2a", 0.0345, 0.2799, 0.2679], ["I", "2a", 0.4044, 0.576, 0.0864], ["I", "2a", 0.4123, 0.5689, 0.615]], "relaxed_in": "r²SCAN+rVV10", "starting_structure": "a measured one from the Crystallography Open Database"}, "ground_state": {"method": "r²SCAN+rVV10", "program": "our DFT code", "energy_above_hull_meV_per_atom": 1, "magnetic_order": "none"}, "run_times": {"this_property": ["Our DFT code, r²SCAN+rVV10 single point with Bader charges (14 atoms, 72 k-points): 30 s on 16 vCPUs (AMD EPYC)."]}}